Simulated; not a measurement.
{"formula": "Y6Pd2N", "space_group": "P2_1/c", "property": "relaxed structure and formation energy", "method": {"name": "r²SCAN", "program": "dft", "known_error": "On alloys and other crystals with few anions or none in our tests, it missed measured formation enthalpies by 0.05 eV per atom and volumes by 1.5% on average. Its competing phases and elements may have used any of our builds. Put on one zero, their energies agreed within 0.13 meV per atom in nine of ten, but about one magnetic run in fifty ended in another state."}, "notes": ["A learned potential took the relaxation's first steps, and DFT finished it. No distortion of lower symmetry was looked for, except any that an order of spins or orbitals brings, so the crystal may be unstable against one.", "The hull is built from a list of measured and predicted phases of these elements, in the same method. Most of those were relaxed by a learned potential and then loosely by DFT, which in a few left the potential's cell as it was.", "In our tests the cohesive energies of 22 transition metals missed by 0.4 eV per atom on average, and a compound carries its elements' errors in proportion.", "The states at the Fermi level are averaged over about 0.1 eV.", "A label such as Y1 counts that element's sites, in the structure's order.", "The formation energy is relative to hcp Y (ferromagnetic in r²SCAN, unlike the real metal; the moments lower that metal by about 40 meV per Y atom), fcc Pd (ferromagnetic in r²SCAN, unlike the real metal; the moments lower that metal by about 10 meV per Pd atom) and N₂ molecules.", "Our list of phases has no other structure of this formula, so none was compared."], "caution": "Some of these results are doubtful; see the notes after them.", "values": {"formation_energy_eV_per_atom": -0.834, "energy_above_hull_meV_per_atom": 25, "cohesive_energy_eV_per_atom": 5.02, "band_gap_eV": 0.0, "states_at_fermi_level_per_eV_per_atom": 0.94, "unenhanced_sommerfeld_coefficient_mJ_per_K2_per_mol_of_atoms": 2.21, "density_g_per_cm3": 5.79, "volume_Å3_per_atom": 24.24, "magnetic_order": "ferromagnetic", "kind_of_order_is_decided_in_this_method": false, "net_moment_μB_per_formula_unit": 0.81, "dimensions_of_bonding": 3, "is_polar": false, "nearest_neighbours_Å": {"Y–N": 2.42, "Y–Pd": 2.83}, "neighbours": {"Y1": "1 N at 2.42 Å, 2 Pd at 2.86 and 2.88 Å and 8 Y at 3.39 to 3.72 Å", "Y2": "1 N at 2.46 Å, 3 Pd (1 at 2.87, 1 at 3.04 and 1 at 3.40 Å) and 10 Y at 3.45 to 3.82 Å", "Y3": "1 N at 2.42 Å, 3 Pd (1 at 2.83, 1 at 3.03 and 1 at 3.34 Å) and 10 Y at 3.39 to 3.76 Å", "Pd": "8 Y at 2.83 to 3.40 Å", "N": "6 Y (4 at 2.42 and 2 at 2.46 Å) [NY₆ octahedron]"}, "lowest_mixture_of_other_formulas": [{"formula": "Y3Pd", "space_group": "Pnma", "share_of_atoms": 0.667, "formation_energy_eV_per_atom": -0.481, "structure_is_from": "the Materials Project"}, {"formula": "YN", "space_group": "Fm-3m", "share_of_atoms": 0.222, "formation_energy_eV_per_atom": -1.959, "structure_is_from": "the Materials Project"}, {"formula": "YPd", "space_group": "Cmcm", "share_of_atoms": 0.111, "formation_energy_eV_per_atom": -0.921, "structure_is_from": "the Materials Project"}], "energy_above_that_mixture_meV_per_atom": 25}, "structure": {"cell": {"a": 6.542, "b": 6.954, "c": 11.528, "beta": 123.68}, "sites": [["Y", "4e", 0.1288, 0.03, 0.2405], ["Y", "4e", 0.2375, 0.6999, 0.0565], ["Y", "4e", 0.3587, 0.1829, 0.0556], ["Pd", "4e", 0.287, 0.0825, 0.7518], ["N", "2a", 0, 0, 0]], "relaxed_in": "r²SCAN", "before_relaxation": {"source": "a calculated one from the Alexandria database", "space_group": "P2_1/c", "cell": {"a": 6.544, "b": 7.009, "c": 11.524, "beta": 123.67}, "sites": [["Y", "4e", 0.1305, 0.0283, 0.2413], ["Y", "4e", 0.2342, 0.699, 0.0551], ["Y", "4e", 0.3599, 0.1819, 0.0547], ["Pd", "4e", 0.2883, 0.0853, 0.751], ["N", "2a", 0, 0, 0]]}}, "notes_on_the_results": {"notes": ["The magnetic order is undecided, since a rougher run with opposed spins, which are slight within the atomic spheres, ended near or below parallel spins and wasn't followed up. DFT often gives a metal weak moments that the real one lacks, so this one's may not be real."]}, "run_times": {"relaxation_and_ground_state": ["The learned potential PET-MAD, first guess at the structure, which DFT may not use (18 atoms): 17 s on 4 vCPUs (AMD EPYC).", "r²SCAN single point (18 atoms, 24 k-points, spin-polarised): 60 s on 4 vCPUs (Intel Xeon).", "r²SCAN single point, 11 runs (18 atoms): from 5 s (72 k-points, light settings) to 2.4 min (72 k-points, spin-polarised, light settings) on 16 vCPUs, summing to 7.8 min.", "r²SCAN relaxation (18 atoms, 96 k-points, spin-polarised, 6 steps): 64 s on 16 vCPUs (AMD EPYC).", "r²SCAN single point with band energies (18 atoms, 216 k-points, bands at 164 k-points, spin-polarised): 3.0 min on 16 vCPUs (Intel Xeon).", "Together these used 3.2 vCPU-hours."]}}